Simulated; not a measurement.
{"reaction": "[Ag(SO₄)(H₂O)₃]⁻ + SO₄²⁻ ⇌ [Ag(SO₄)₂(H₂O)]³⁻ + 2 H₂O", "what": "Binding of SO₄²⁻, to give Ag(I) with 2 × sulfate, at a net charge of −3", "ligand": {"name": "sulfate", "as_a_neutral_molecule": "H₂SO₄", "SMILES_without_its_movable_protons,_and_with_its_donors_numbered": "[O-:1]S([O-:2])(=[O:3])=[O:4]"}, "about": "An equilibrium in water at 25 °C and infinite dilution, of the sort that decides what wet etches, cleans and polishes dissolve and keep in solution. A complex here has one central atom, and is given in its lowest form found, with whatever number of bound waters that has. Ions and ligands are crossed to fill series, so many of these species would really precipitate, polymerise or react further, or form too slowly to be seen, and none of that is considered.", "series": ["Binding of SO₄²⁻, to give M(I) with 2 × sulfate, at a net charge of −3", "Binding of L, with a charge of −2, to give Ag(I) with 2 × L, at a net charge of −3", "Binding of SO₄²⁻, to give Ag(I) with n × sulfate, at a net charge of +1 − 2n"], "method": {"solvent": "There are two models of the water, both inside a continuum. The fuller one gives each solute 12 explicit outer waters, beyond any that are bound to its centre. The other has no outer waters. The continuum has no hydrogen bonds, and hydrates small or highly charged ions too weakly, so without outer waters a reaction that neutralises charge is often too favourable by many powers of ten.", "structures": "The learned potential OrbMol-v2, with a cheap continuum and corrections from DFT, searched the number of bound waters, the donors, the protons' places, the shape and the conformation. The lowest forms were then relaxed in B3LYP-D4 by PySCF, in C-PCM water with SMD's radii, with def2-SVP on H to F, def2-TZVP on heavier atoms (less the main groups' f functions), and diffuse functions on N, chalcogens and halogens. They were ranked by their free energy in ωB97M-V, the main method, less 8 kJ/mol for each bound water, which is our estimate of its gain from outer waters. The lowest was given outer waters, as were any close second and any likely form with one or two more bound waters, which may last only among outer ones. The lowest of those was then taken, by that method and the potential's vibrations, or by DFT's own where those were in doubt. It's used in every method. The model with no outer waters uses the form from which that cluster was begun, which needn't be its own lowest. Except under its clusters, a species is described below as it is with no outer waters.", "outer_waters": "The learned potential searched about 250 arrangements of the outer waters on that form, and B3LYP-D4 relaxed the whole of the likeliest cluster in which the solute keeps its protons and ligands. Its vibrations are from one-sided differences of DFT's forces, less the potential's estimate of their anharmonic error. A solute X has the chemical potential of X(H₂O)₁₂, less that of (H₂O)₁₂ at a twelfth of the liquid's concentration. One minimum so stands for the liquid's many arrangements. Bound waters may come off as it relaxes, which leaves more than 12 outer ones, and those further ones are subtracted at water's own chemical potential. The solute's conformation isn't searched again among the waters, so it may keep an inner hydrogen bond that they would really open. A free ligand, or an ion with only water's ligands, usually has the mean of two or three independent searches. Any CCSD(T) value with outer waters is ωB97M-V's, plus what CCSD(T) changes in the reaction without them, in which each proton is for this counted as H₃O⁺ less H₂O. There is none if a species has another form among the waters.", "free_energies": "All methods share the terms for nuclear motion: a rigid rotor with B3LYP-D4's unscaled harmonic vibrations, from differences of its forces, with Grimme's free-rotor entropy for modes under about 100 cm⁻¹. Small imaginary wavenumbers, which waters' nearly free turns often give, count as real. The terms include the spin's multiplicity and the symmetry number, which for a complex and its clusters is that of its donors on the nearest ideal polyhedron, halved if it's chiral and its ligand isn't. A linear complex has the whole molecule's, if that is larger. Other forms, conformers and orbital degeneracy aren't counted. Solutes are at 1 mol/L, and water is the pure liquid.", "energies": "Final energies are single points by PySCF, in the def2-TZVPD basis with density fitting, in SMD's continuum of water at 25 °C, with SMD18's radii for Br and I and at least 2 Å for each metal. Elements past Kr have def2's scalar-relativistic core potentials, and there is no other relativity, no spin–orbit coupling and no counterpoise correction. The second continuum is C-PCM, with 1.2 times the van der Waals radii (1.32 Å for H, and at least 2.4 Å for metals) and no surface tensions. The values in a vacuum are on the same structures. There most ions with two or more negative charges don't bind their last electrons, which only the basis holds in.", "water": "With outer waters, a water molecule's chemical potential is the step from (H₂O)₁₂ to (H₂O)₁₃, by the means of about 16 searches of each. Without them, it's that of one molecule in the continuum, at 55.34 mol/L.", "properties": "Charges, spins and Wiberg's bond orders are of ωB97M-V's orbitals in SMD, in intrinsic atomic orbitals that are built on the free atoms' Hartree–Fock orbitals. The frontier levels are that calculation's too, where the lowest empty one is often a diffuse state, and the dipole is about the centre of mass.", "tests": "Of 464 species that were searched again with twice the starts, 13 came out over 14 kJ/mol lower with outer waters, which is 2.5 powers of ten in a constant, and 13 as much higher. The largest fall was 25 kJ/mol. Of 925 searches of outer waters on ions that had several, 1 ended over 25 kJ/mol above their middle one, or the lower of two. Such a stray is left out, but wouldn't be noticed in a complex with a ligand, which nearly always has only one. In 189 reactions with no outer waters, ωB97M-V/def2-QZVPPD was 2.9 kJ/mol from the main method on average (4.2% of their free energies' mean size). In 189 reactions with no outer waters, ωB97M-V by Psi4 was 0.9 kJ/mol from the main method on average (1.3% of their free energies' mean size).", "runs": "The runs below include those on rival forms, whose warnings needn't apply to the forms that are used."}, "doubts": ["Some of these results are doubtful; see the notes after them."], "results": [{"model": "with 12 outer waters", "equation": "[Ag(SO₄)(H₂O)₃]⁻ + SO₄²⁻ ⇌ [Ag(SO₄)₂(H₂O)]³⁻ + 2 H₂O", "known_error": "Against 553 binding constants that were measured, or follow from measured constants, ωB97M-V's values with 12 outer waters were 2.5 powers of ten off on average (50% of their mean size), with a mean error of +1.8. The other methods' average misses were: PBE0-D3(BJ) 3.3, r²SCAN-D4 2.9, CCSD(T) 2.5 (on 131). Between like-charged cases that differ only in the ion or the ligand, the 2741 changes were off by 67% of their measured mean size, and 92% of the 1754 of a power of ten or more had the right sign. Within one oxidation state, the 2708 changes were off by 67% of their measured mean size, and 92% of the 1736 of a power of ten or more had the right sign. The check of ωB97M-V, whose marks were 2 powers of ten, 50% and 85%, was missed. For the 270 with a ligand that we class, like this one, as binding by one donor, the mean error was +0.3, with a standard deviation of 1.9. For the 3 with this case's charges, the mean error was +1.6. For the 23 with this ion, the mean error was +0.3, with a standard deviation of 2.7. For the 24 with this ligand, the mean error was +0.9, with a standard deviation of 1.7.", "scatter": "Independent searches of one solute's outer waters scatter by about 6 kJ/mol, which here is a standard deviation of about 1.5 in the value.", "log₁₀ K of binding": {"ωB97M-V": -2.5, "PBE0-D3(BJ)": -0.9, "r²SCAN-D4": -1.9}, "agreement": "The 3 methods agree in sign, and span 1.6, or 64% of ωB97M-V's value. They share the structures and the model of the water, whose errors aren't in that spread."}, {"model": "with no outer waters", "equation": "[Ag(SO₄)(H₂O)₃]⁻ + SO₄²⁻ ⇌ [Ag(SO₄)₂]³⁻ + 3 H₂O", "known_error": "Against 553 binding constants that were measured, or follow from measured constants, ωB97M-V's values with no outer waters were 9.3 powers of ten off on average (185% of their mean size), with a mean error of +9.3. The other methods' average misses were: PBE0-D3(BJ) 10.0, r²SCAN-D4 10.1, LC-ωPBE-D3(BJ) 10.4, CCSD(T) 9.1 (on 188). Between like-charged cases that differ only in the ion or the ligand, the 2741 changes were off by 121% of their measured mean size, and 93% of the 1754 of a power of ten or more had the right sign. Within one oxidation state, the 2708 changes were off by 120% of their measured mean size, and 93% of the 1736 of a power of ten or more had the right sign. The check of ωB97M-V, whose marks were 2 powers of ten, 50% and 85%, was missed. For the 270 with a ligand that we class, like this one, as binding by one donor, the mean error was +6.9, with a standard deviation of 5.1. For the 3 with this case's charges, the mean error was +9.1. For the 23 with this ion, the mean error was +4.9, with a standard deviation of 3.1. For the 24 with this ligand, the mean error was +8.6, with a standard deviation of 3.5.", "log₁₀ K of binding": {"ωB97M-V": 2.3, "PBE0-D3(BJ)": 3.0, "r²SCAN-D4": 3.2, "LC-ωPBE-D3(BJ)": 3.8}, "agreement": "The 4 methods agree in sign, and span 1.5, or 65% of ωB97M-V's value. They share the structures and the model of the water, whose errors aren't in that spread.", "in_another_continuum": {"ωB97M-V in C-PCM": 2.0}}], "free_energy's_parts_kJ_per_mol": {"ωB97M-V energy in a vacuum": 333.7, "ωB97M-V SMD solvation": -302.7, "B3LYP-D4 nuclear motion, with spin and symmetry": -44.0, "total with no outer waters": -13.0, "ωB97M-V change to the model with outer waters": 27.4, "total with 12 outer waters": 14.4}, "species": [{"species": "[Ag(SO₄)(H₂O)₃]⁻", "spin": "singlet", "coordination_number": 4, "shape": "distorted tetrahedral", "bonds_to_the_centre": [{"donor": "sulfuryl O of SO₄", "B3LYP-D4_lengths_Å": [2.337], "ωB97M-V_bond_orders": [0.13]}, {"donor": "H₂O", "B3LYP-D4_lengths_Å": [2.319, 2.513, 2.522], "ωB97M-V_bond_orders": [0.13, 0.08, 0.08]}], "ωB97M-V_charges_e": {"Ag": 0.76, "SO₄": -1.74, "H₂O, on average": -0.01}, "most_positive_proton": {"on": "O", "ωB97M-V_charge_e": 0.43, "B3LYP-D4_bond_length_Å": 0.971}, "ωB97M-V_levels_eV": {"highest filled": -9.315, "lowest empty": 0.418}, "ωB97M-V_dipole_D": 22.04, "ωB97M-V_SMD_solvation_energy_kJ_per_mol": -411.5, "B3LYP-D4_zero_point_energy_kJ_per_mol": 232.6, "symmetry_number": 3, "searched": {"relaxations by the learned potential": 660, "constitutions ranked by DFT": 40, "forms that DFT began to relax": 16}, "other_forms": [{"form": "[Ag(SO₄)(H₂O)₂]⁻", "spin": "singlet", "shape": "T-shaped", "donors": {"sulfuryl O of SO₄": 1, "H₂O": 2}, "free_energy_above_it_with_no_outer_waters_kJ_per_mol": {"ωB97M-V": 0.1, "PBE0-D3(BJ)": -1.2, "r²SCAN-D4": 0.7, "LC-ωPBE-D3(BJ)": -3.7}}, {"form": "[Ag(SO₄)(H₂O)]⁻", "spin": "singlet", "shape": "linear", "donors": {"sulfuryl O of SO₄": 1, "H₂O": 1}, "free_energy_above_it_with_no_outer_waters_kJ_per_mol": {"ωB97M-V": -0.5, "PBE0-D3(BJ)": -2.2, "r²SCAN-D4": 2.8, "LC-ωPBE-D3(BJ)": -7.7}}], "its_clusters_with_outer_waters": [{"hydrogen_bonds_given_to_the_outer_waters": 4, "hydrogen_bonds_taken_from_them": 6, "ωB97M-V_charge_on_them_e": -0.08, "B3LYP-D4_bonds_to_the_centre_Å": {"sulfuryl O of SO₄": [2.463], "H₂O": [2.318, 2.376, 2.576]}, "ωB97M-V_chemical_potential_less_that_with_no_outer_waters_kJ_per_mol": -11.6}]}, {"species": "SO₄²⁻", "spin": "singlet", "ωB97M-V_most_negative_donor's_charge_e": -1.14, "ωB97M-V_levels_eV": {"highest filled": -9.054, "lowest empty": 1.174}, "ωB97M-V_dipole_D": 0.01, "ωB97M-V_SMD_solvation_energy_kJ_per_mol": -984.4, "B3LYP-D4_zero_point_energy_kJ_per_mol": 39.5, "symmetry_number": 12, "searched": {"relaxations by the learned potential": 176, "constitutions ranked by DFT": 1, "forms that DFT began to relax": 1}, "its_clusters_with_outer_waters": [{"hydrogen_bonds_given_to_the_outer_waters": 0, "hydrogen_bonds_taken_from_them": 10, "ωB97M-V_charge_on_them_e": -0.57, "ωB97M-V_chemical_potential_less_that_with_no_outer_waters_kJ_per_mol": -30.4}, {"hydrogen_bonds_given_to_the_outer_waters": 0, "hydrogen_bonds_taken_from_them": 9, "ωB97M-V_charge_on_them_e": -0.55, "ωB97M-V_chemical_potential_less_that_with_no_outer_waters_kJ_per_mol": -24.2}, {"hydrogen_bonds_given_to_the_outer_waters": 0, "hydrogen_bonds_taken_from_them": 10, "ωB97M-V_charge_on_them_e": -0.57, "ωB97M-V_chemical_potential_less_that_with_no_outer_waters_kJ_per_mol": -30.1}]}, {"species": "[Ag(SO₄)₂]³⁻", "spin": "singlet", "coordination_number": 2, "shape": "linear", "bonds_to_the_centre": [{"donor": "sulfuryl O of SO₄", "B3LYP-D4_lengths_Å": [2.118, 2.119], "ωB97M-V_bond_orders": [0.23, 0.23]}], "ωB97M-V_charges_e": {"Ag": 0.69, "SO₄, on average": -1.85}, "ωB97M-V_levels_eV": {"highest filled": -9.05, "lowest empty": 0.764}, "ωB97M-V_dipole_D": 9.45, "ωB97M-V_SMD_solvation_energy_kJ_per_mol": -1606.2, "B3LYP-D4_zero_point_energy_kJ_per_mol": 85.6, "symmetry_number": 2, "searched": {"relaxations by the learned potential": 308, "constitutions ranked by DFT": 16, "forms that DFT began to relax": 9}, "B3LYP-D4_harmonic_wavenumbers_cm⁻¹": "25 31 39 49 81 93 99 209 277 416 419 453 462 569 572 581 585 609 618 895 899 991 995 1080 1082 1088 1090", "B3LYP-D4_atoms_Å": "Ag 0.000 0.000 0.000; O 0.071 1.627 1.355; S 1.338 2.484 1.425; O 2.475 1.610 1.791; O 1.097 3.508 2.463; O 1.558 3.105 0.101; O 2.148 -1.863 -1.912; S 0.770 -1.833 -2.452; O -0.204 -1.675 -1.282; O 0.590 -0.687 -3.371; O 0.429 -3.109 -3.117", "its_clusters_with_outer_waters": [{"its_form_in_this_cluster": {"form": "[Ag(SO₄)₂(H₂O)]³⁻", "spin": "singlet", "shape": "T-shaped", "donors": {"sulfuryl O of SO₄": 2, "H₂O": 1}}, "hydrogen_bonds_given_to_the_outer_waters": 1, "hydrogen_bonds_taken_from_them": 12, "ωB97M-V_charge_on_them_e": -0.64, "B3LYP-D4_bonds_to_the_centre_Å": {"sulfuryl O of SO₄": [2.197, 2.511], "H₂O": [2.273]}, "ωB97M-V_chemical_potential_less_that_with_no_outer_waters_kJ_per_mol": -39.5}], "the_first_cluster's_B3LYP-D4_atoms_Å": "Ag 0.000 0.000 0.000; O -0.844 -0.008 2.028; S -0.305 -0.965 3.049; O -0.480 -2.355 2.560; O -1.067 -0.761 4.306; O 1.136 -0.695 3.279; O 2.845 -2.705 -0.451; S 1.799 -2.624 -1.506; O 0.487 -2.304 -0.871; O 1.705 -3.906 -2.235; O 2.163 -1.526 -2.456; O 0.804 0.737 -1.995; O 2.983 -0.479 1.193; H 0.019 0.722 -2.603; H 1.342 -0.058 -2.248; H 2.319 -0.594 1.908; H 2.923 -1.288 0.635; O 1.110 3.231 1.458; H 1.363 4.165 1.432; H 1.727 2.779 0.825; O 1.671 1.995 3.876; H 1.553 1.044 3.658; H 1.477 2.464 3.030; O -1.646 -2.177 -2.643; H -0.946 -2.202 -1.949; H -1.278 -2.768 -3.338; O -3.188 -2.912 1.965; H -3.559 -2.327 2.659; H -2.222 -2.797 2.082; O 2.841 -4.947 1.207; H 2.826 -4.159 0.621; H 2.293 -4.692 1.983; O 2.776 1.862 -0.216; H 2.185 1.652 -0.964; H 2.867 1.005 0.274; O 1.222 -1.394 -5.040; H 1.574 -1.436 -4.119; H 0.569 -0.679 -5.015; O 1.284 -4.257 3.430; H 0.652 -3.555 3.140; H 1.855 -3.819 4.079; O -3.805 -1.068 4.050; H -4.128 -1.490 4.860; H -2.839 -0.934 4.202; O -0.721 1.857 5.360; H -0.932 0.952 5.049; H 0.123 2.052 4.896; O -0.106 -3.783 -4.388; H 0.293 -2.987 -4.806; H 0.508 -3.957 -3.640; O -1.447 0.415 -3.444; H -1.402 0.459 -4.411; H -1.559 -0.549 -3.225"}], "notes_on_the_results": {"doubts": ["[Ag(SO₄)(H₂O)₃]⁻: It has an imaginary wavenumber of 116i cm⁻¹, which was counted as real, so it may not be a minimum."]}, "run_times": ["a search by a learned potential (OrbMol-v2, with a cheap continuum), with single points by B3LYP-D4 in C-PCM water in PySCF (12 atoms): 114 s on 16 vCPUs (AMD EPYC).", "relaxation of the likeliest forms by B3LYP-D4 in C-PCM water, in PySCF, 5 runs (12 to 17 atoms): 79 to 2,246 s each on 8 vCPUs (AMD EPYC, Intel Xeon).", "a search by a learned potential (OrbMol-v2, with a cheap continuum), with single points and forces by B3LYP-D4 in C-PCM water in PySCF, 3 runs (12 to 17 atoms): 137 to 316 s each on 16 vCPUs (AMD EPYC, Intel Xeon).", "a search by a learned potential (OrbMol-v2, with a cheap continuum), with single points by B3LYP-D4 in C-PCM water in PySCF, 2 runs (3 to 5 atoms): 18 to 42 s each on 8 vCPUs (AMD EPYC).", "relaxation of the likeliest forms by B3LYP-D4 in C-PCM water, in PySCF, 2 runs (3 to 5 atoms): 17 to 28 s each on 4 vCPUs (AMD EPYC).", "vibrations by B3LYP-D4 in C-PCM water, in PySCF, 3 runs (3 to 9 atoms): 5 to 226 s each on 4 vCPUs (AMD EPYC).", "def2-TZVPD single points in PySCF, in four functionals in SMD water, and in ωB97M-V also in C-PCM and a vacuum, 13 runs (3 to 15 atoms): 11 to 632 s each on 4 vCPUs (AMD EPYC, Intel Xeon).", "vibrations by B3LYP-D4 in C-PCM water, in PySCF, 3 runs (11 to 15 atoms): 106 to 255 s each on 16 vCPUs (AMD EPYC).", "a search of outer waters by a learned potential (OrbMol-v2, with a cheap continuum), 6 runs (41 to 53 atoms): 572 to 1,135 s each on 32 vCPUs (AMD EPYC, Intel Xeon).", "relaxation with outer waters by B3LYP-D4 in C-PCM water, in PySCF, 5 runs (41 to 51 atoms): 546 to 1,363 s each on 16 vCPUs (AMD EPYC, Intel Xeon).", "vibrations with outer waters by B3LYP-D4 in C-PCM water, in PySCF, 8 runs (41 to 53 atoms): 1,433 to 2,374 s each on 32 vCPUs (AMD EPYC, Intel Xeon).", "def2-TZVPD single points in PySCF, in three functionals in SMD water, 4 runs (41 to 51 atoms): 486 to 973 s each on 16 vCPUs (AMD EPYC).", "a search for forms with more bound waters by a learned potential (OrbMol-v2, with a cheap continuum), with single points by B3LYP-D4 in C-PCM water in PySCF (17 atoms): 91 s on 8 vCPUs (AMD EPYC).", "def2-TZVPD single points in PySCF, in three functionals in SMD water, 2 runs (47 to 53 atoms): 736 to 830 s each on 32 vCPUs (AMD EPYC, Intel Xeon).", "relaxation with outer waters by B3LYP-D4 in C-PCM water, in PySCF (53 atoms): 1,064 s on 32 vCPUs (AMD EPYC)."]}